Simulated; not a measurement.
{"fragment": "BHCl2", "formula": "BHCl2", "face": "Cu(111)", "about": "Part of a network of reactions for the thermal atomic layer deposition of Cu on itself. The slab was cut from the crystal at rev-vdW-DF2's lattice (a = 3.608 Å), and is 6.2 Å thick, with its lowest 50% of atoms held. In rev-vdW-DF2's tests of this slab with Cl, CO and an adatom, a finer k-mesh than the energies' moved an energy of adsorption by up to 0.02 eV (1.4%), a wider cell (where the site was the same) by 0.03 eV (2.2%), and more held layers by 0.04 eV (3.0%), where the percentages are of those energies' mean size.", "method": "Plane-wave PAW DFT. rev-vdW-DF2 made the structures and vibrations, from starts that learned potentials proposed, and r²SCAN+rVV10, optB88-vdW and RPBE are single points on those structures. optB88-vdW is close kin to rev-vdW-DF2, so their agreement shows little, and RPBE has no dispersion, so it binds large fragments too weakly. A star marks what is adsorbed. Each fragment is alone in its cell on a clean face, where a film that grows is crowded and rough. Energies are electronic, with no zero-point energy unless they say so. The slab is Cu64, with its lowest 32 atoms held, in a cell of 0.90 nm² by 22.5 Å, with a dipole correction. Its k-mesh is 2×2 shifted for structures and 4×4 shifted for energies, which are extrapolated from a Gaussian smearing of 0.2 eV. Each energy had a search for lower electronic states. rev-vdW-DF2's also tested for a magnet, and the other methods have spin only where it found one. Free molecules and solids were relaxed in rev-vdW-DF2 too, in cells and meshes of their own, and each method has one cutoff for them and the slab. Atoms count as bonded within 1.22 times the sum of their covalent radii plus 0.1 Å, and hollows of different stacking aren't told apart. Wavenumbers are with the slab held still, so by the reduced mass the stretch of a bond to one of its atoms is too low, by up to about half where that atom is much the lighter.", "search": "The learned potential PET-MAD relaxed 112 starts, which were made by docking it at random sites. It then tried 64 changes to the lowest. Another learned potential relaxed 144 more starts. DFT relaxed 2 of the proposed structures.", "known_errors": ["Against 9 binding energies of H, O and small molecules on Ru, Rh and Ir, derived from measurements, the mean absolute error was 0.33 eV (29% of the mean size) in rev-vdW-DF2, 0.49 (43%) in r²SCAN+rVV10, 0.33 (29%) in optB88-vdW and 0.29 (25%) in RPBE. In rev-vdW-DF2, all of them were too strong. RPBE's error is mostly that of NH₃ and two alkanes, which it binds too weakly or not at all. In rev-vdW-DF2, 7 differences between them of over 0.2 eV (0.61 on average) were 25% off, and 100% had the right sign. So rev-vdW-DF2 missed our pass mark (0.2 eV and 25%, with differences under 50% off and 85% right in sign). Trends between faces are barely tested. No measured case had a halogen, a precursor or a large ligand, or was on Mo or a compound.", "A random 75 early fragments were searched again, about three times as hard and from another seed. In rev-vdW-DF2 that found a state over 0.1 eV lower (3% of a mean formation energy) in 6 of them, by at most 0.8 eV. The larger ones among them had had about 50 to 65 starts on PET-MAD, where later ones have 112."], "adsorption_energy_eV": {"reaction": "BHCl2(g) → BHCl2*", "rev-vdW-DF2": -0.67, "r²SCAN+rVV10": -1.06, "optB88-vdW": -0.62, "RPBE": 0.27, "range": "1.33 eV, 203% of their mean size (0.44 eV without RPBE)", "signs": "differ, but only by RPBE's"}, "formation_energy_eV": {"reaction": "2 HCl(g) + BH3(g) → BHCl2* + 2 H2(g)", "rev-vdW-DF2": -2.46, "r²SCAN+rVV10": -2.84, "optB88-vdW": -2.41, "RPBE": -1.35, "range": "1.49 eV, 66% of their mean size (0.43 eV without RPBE)", "signs": "agree"}, "desorption": {"about": "Whole, by detailed balance with an ideal gas, assuming that every collision sticks with no barrier, on 15 sites a nm². It may react sooner. The adsorbate's atoms vibrate harmonically on a rigid slab, with imaginary modes and those under 50 cm⁻¹ raised to that, which understates the entropy of what is loosely bound.", "°C": [200, 300, 400], "rev-vdW-DF2_zero_point_change_on_adsorbing_eV": -0.01, "free_energy_of_adsorption_at_10_Pa_eV": {"rev-vdW-DF2": [0.55, 0.79, 1.04], "r²SCAN+rVV10": [0.15, 0.4, 0.65], "optB88-vdW": [0.6, 0.85, 1.09]}, "log10_rate_constant_per_s": {"rev-vdW-DF2": [9.8, 10.9, 11.6], "r²SCAN+rVV10": [5.6, 7.4, 8.7], "optB88-vdW": [10.3, 11.4, 12.0], "range": [4.7, 4.0, 3.3]}, "unbound_at_this_structure_or_too_weakly_bound_for_a_rate_in": ["RPBE"]}, "in_rev-vdW-DF2": {"bonded": "Cl to 1 Cu (×2); B to 3 Cu; H to 1 Cu", "bonds_to_the_slab_Å": {"Cl1–Cu(s)": [2.51], "B2–Cu(s)": [2.17, 2.32, 2.34], "H3–Cu(s)": [1.82], "Cl4–Cu(s)": [2.49]}, "own_bonds_Å": {"Cl1–B2": 1.85, "B2–H3": 1.25, "B2–Cl4": 1.85}, "bader_charge_e": -0.44, "bader_charges_e": {"Cl1": -0.62, "B2": 1.3, "H3": -0.5, "Cl4": -0.62}, "work_function_eV": {"clean": 5.02, "with_it": 5.0}, "d_band_centre_of_the_bonded_atoms_when_clean_eV": -2.44, "largest_move_of_a_slab_atom_Å": 0.08, "wavenumbers_cm-1": "37 66 82 111 143 254 298 576 649 873 995 2129", "structure_Å": "Cl1 0.00 0.00 2.56; B2 -1.53 -0.72 1.79; H3 -1.53 -1.96 1.89; Cl4 -3.06 -0.01 2.55; Cu(s) -0.27 0.20 0.07; Cu(s) -1.54 -2.03 0.07; Cu(s) -2.82 0.21 0.08"}, "run_times": ["a search for a fragment's poses with the learned potential PET-MAD (68 atoms): 391 s on 16 vCPUs (AMD EPYC).", "relaxations with a learned potential, and not DFT (68 atoms): 14 s on one shared H100.", "rev-vdW-DF2 relaxation of a slab, 3 runs (64 to 68 atoms): 33 to 97 s each on 16 vCPUs (AMD EPYC, Intel Xeon).", "rev-vdW-DF2 single point on a slab, with a search for lower electronic states, 3 runs (64 to 68 atoms): 61 to 530 s each on 16 vCPUs (AMD EPYC, Intel Xeon).", "r²SCAN+rVV10 single point on a slab, with a search for lower electronic states, 2 runs (64 to 68 atoms): 156 to 343 s each on 16 vCPUs (AMD EPYC).", "optB88-vdW single point on a slab, with a search for lower electronic states, 2 runs (64 to 68 atoms): 51 to 143 s each on 16 vCPUs (AMD EPYC, Intel Xeon).", "RPBE single point on a slab, with a search for lower electronic states, 2 runs (64 to 68 atoms): 42 to 43 s each on 16 vCPUs (AMD EPYC).", "rev-vdW-DF2 force constants of an adsorbate by finite differences in the DFT code (68 atoms): 704 s on 16 vCPUs (Intel Xeon)."]}